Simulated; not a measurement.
{"step": "Mo(NH)F5* → MoF5* + NH*", "face": "β-Mo₂N(001)", "about": "Part of a network of reactions for the thermal atomic layer deposition of Mo2N on itself. The slab was cut from the crystal at rev-vdW-DF2's lattice (a = 4.244, c = 7.987 Å), and is 10.3 Å thick, with its lowest 67% of atoms held and Mo and N outermost. In rev-vdW-DF2 it had the lowest surface energy of 12 endings with the film's own formula, of 8 low-index faces that aren't polar, each in its smallest cell. In rev-vdW-DF2's tests of this slab with Cl, CO and an adatom, a finer k-mesh than the energies' moved an energy of adsorption by up to 0.03 eV (1.3%), a wider cell (where the site was the same) by 0.01 eV (0.4%), and more held layers by 0.01 eV (0.6%), where the percentages are of those energies' mean size. In rev-vdW-DF2 3.5% of the bulk crystal's phonon modes are imaginary, down to 125i cm⁻¹, so it may distort, though this slab didn't. By that functional's static energies this ending would take up more N wherever the film is stable, so a lone fragment here binds to a face that would probably be partly covered. Vibrations are taken on a rigid slab, so by the reduced mass the stretch of a bond to one of its N, other than H's, can be a quarter or more too low. The film is taken to be this form of the crystal, though it may grow in another, or be amorphous.", "method": "Plane-wave PAW DFT in our DFT code. rev-vdW-DF2 made the structures and vibrations, from starts that learned potentials proposed, and r²SCAN+rVV10, optB88-vdW and RPBE are single points on those structures. optB88-vdW is close kin to rev-vdW-DF2, so their agreement shows little, and RPBE has no dispersion, so it binds large fragments too weakly. A star marks what is adsorbed. Each fragment is alone in its cell on a clean face, where a film that grows is crowded and rough. Energies are electronic, with no zero-point energy unless they say so. The slab is Mo72N36, with its lowest 72 atoms held, in a cell of 1.08 nm² by 27.5 Å, with a dipole correction. Its k-mesh is 2×2 shifted for structures and 3×3 shifted for energies, which are extrapolated from a Gaussian smearing of 0.2 eV. Each energy had a search for lower electronic states. rev-vdW-DF2's also tested for a magnet, and the other methods have spin only where it found one. Wavenumbers are with the slab held still, so by the reduced mass the stretch of a bond to one of its atoms is too low, by up to about half where that atom is much the lighter. Reactants and products are each at their lowest found, and apart, from runs that aren't among those timed here. For a metal complex that any cycle doses, a whole silane, H2, O2, O3 and N2O, that is only among the forms in which it lands from the gas. Atoms count as bonded within 1.22 times the sum of their covalent radii plus 0.1 Å, and hollows of different stacking aren't told apart.", "search": "The learned potential PET-MAD began 18 scans and 40 guesses with the bonds half made, and refined the lowest, which it also tried at 24 other places. Another learned potential climbed from 32 copies of the lowest tops. DFT tried 3 of the lowest paths, and a lower one may exist. Moves between sites and conformers are taken to be faster than the step. One calculator jumped between all these structures, which is the likely cause of any warning on its trajectory's energy.", "known_errors": ["Against 15 barriers of small molecules on Ru, Rh, Ir and NiAl, derived from measurements (three are those of functionals that match molecular beams, one of them RPBE), the mean absolute error was 0.41 eV (46% of the mean size) in rev-vdW-DF2, 0.50 (55%) in r²SCAN+rVV10, 0.35 (39%) in optB88-vdW and 0.16 (18%) in RPBE. On average rev-vdW-DF2 put the 7 from the gas 0.56 eV (77%) too low, the 5 splittings on the surface 0.29 eV (31%) too low and the 3 recombinations 0.28 eV (22%) too high. In rev-vdW-DF2, 29 differences between them of over 0.2 eV (0.87 on average) were 58% off, and 86% had the right sign. So rev-vdW-DF2 missed our pass mark (0.2 eV and 25%, with differences under 50% off and 85% right in sign). RPBE met it. Trends between faces are barely tested. No measured case had a halogen, a precursor or a large ligand, or was on Mo or a silicide.", "In all 26 whole reactions that were checked against tabulated enthalpies (of metal halides, carbonyls and RuO₄), all four methods put the way from the gaseous precursor to the film too far uphill, by a mean 1.6 to 1.9 eV a molecule (47% to 57% of the mean size). Their spread doesn't show this error, and how it's shared among the steps is unknown.", "A random 162 steps were searched again on PET-MAD alone, about three times as hard and from another seed. In rev-vdW-DF2 its top was over 0.1 eV lower (about 14% of a typical barrier) in 24, and that much higher in 11. Only 10 of the lower ones were converged saddles that lead to the products, and those were at most 0.5 eV lower.", "As a test of the program alone, VASP made r²SCAN+rVV10 single points on the same structures for 1099 steps of smaller fragments without spin. Its barriers differed from our DFT code's by a mean 0.004 eV (0.6% of their mean size), and by at most 0.03."], "outcome": "The top is a saddle that was converged on DFT's forces, with a negative curvature along its mode. DFT relaxations from its two sides gave the structures before and after it. Those could stop at 0.05 eV/Å, so either may be a shelf and no true minimum.", "top_above_the_reactants_eV": {"rev-vdW-DF2": 0.21, "r²SCAN+rVV10": 0.29, "optB88-vdW": 0.27, "RPBE": 0.71, "range": "0.50 eV, 135% of their mean size (0.08 eV without RPBE)"}, "reaction_energy_eV": {"rev-vdW-DF2": -1.99, "r²SCAN+rVV10": -2.11, "optB88-vdW": -1.9, "RPBE": -1.68, "range": "0.43 eV, 22% of their mean size (0.21 eV without RPBE)", "signs": "agree"}, "rates": {"about": "By transition-state theory, at kT/h over the highest in free energy of the top and the two sides, with no tunnelling, diffusion or count of equivalent paths. Where two fragments meet, a constant is per site, and is to be multiplied by both coverages. The adsorbate's atoms vibrate harmonically on a rigid slab, with imaginary modes and those under 50 cm⁻¹ raised to that, which understates the entropy of what is loosely bound.", "°C": [200, 300, 400], "forward": {"rev-vdW-DF2_zero_point_change_to_the_top_eV": -0.03, "rev-vdW-DF2_prefactor_over_the_top_at_300_°C_per_s": "6.4e+11", "log10_rate_constant_per_s": {"rev-vdW-DF2": [9.9, 10.2, 10.5], "r²SCAN+rVV10": [8.9, 9.5, 9.8], "optB88-vdW": [9.2, 9.7, 10.0], "RPBE": [4.5, 5.8, 6.7], "range": [5.4, 4.4, 3.8], "range_without_RPBE": [1.0, 0.7, 0.7]}}, "backward": {"rev-vdW-DF2_zero_point_change_to_the_top_eV": -0.03, "rev-vdW-DF2_prefactor_over_the_top_at_300_°C_per_s": "5.9e+12", "log10_rate_constant_per_s": {"rev-vdW-DF2": [-10.3, -6.3, -3.4], "r²SCAN+rVV10": [-12.6, -8.1, -5.0], "optB88-vdW": [-10.0, -6.0, -3.2], "RPBE": [-12.4, -8.0, -4.9], "range": [2.6, 2.1, 1.8], "range_without_RPBE": [2.6, 2.1, 1.8]}}}, "in_rev-vdW-DF2": {"apart": {"Mo(NH)F5*": "Mo to 2 Mo; F to 1 Mo (×3); N to 1 Mo", "MoF5*": "Mo to 4 Mo; F to 1 Mo (×4)", "NH*": "N to 4 Mo"}, "along_the_path": {"before": {"eV_against_the_top_on_the_structures_mesh": -0.06, "parting_Mo1–N7_Å": 2.03, "bonded": "Mo to 4 Mo and 1 N; F to 1 Mo (×4); N to 2 Mo"}, "top": {"eV_against_the_top_on_the_structures_mesh": 0.0, "parting_Mo1–N7_Å": 2.21, "bonded": "Mo to 4 Mo and 1 N; F to 1 Mo (×4); N to 3 Mo"}, "after": {"eV_against_the_top_on_the_structures_mesh": -0.6, "parting_Mo1–N7_Å": 3.17, "bonded": "Mo to 4 Mo and 1 N; F to 1 Mo (×4); N to 4 Mo"}}, "at_the_top": {"bonds_to_the_slab_Å": {"Mo1–N(s)": [2.12], "Mo1–Mo(s)": [2.62, 2.62, 3.32, 3.33], "F2–Mo(s)": [2.12], "F3–Mo(s)": [2.14], "F4–Mo(s)": [2.13], "F6–Mo(s)": [2.08], "N7–Mo(s)": [2.15, 2.18, 2.51]}, "own_bonds_Å": {"Mo1–F2": 2.07, "Mo1–F3": 2.08, "Mo1–F4": 2.11, "Mo1–F5": 1.91, "Mo1–F6": 2.14, "Mo1–N7": 2.21, "N7–H8": 1.03}, "bader_charge_e": -2.01, "bader_charges_e": {"Mo1": 2.1, "F2": -0.65, "F3": -0.65, "F4": -0.67, "F5": -0.61, "F6": -0.68, "N7": -1.24, "H8": 0.39}, "work_function_eV": {"clean": 4.15, "with_it": 5.3}, "d_band_centre_of_the_bonded_atoms_when_clean_eV": -0.31, "largest_move_of_a_slab_atom_Å": 0.29, "wavenumbers_cm-1": "68i 80 112 134 160 198 215 232 244 271 276 300 314 340 366 386 395 438 443 472 617 723 761 3259", "structure_Å": "Mo1 0.00 0.00 1.75; F2 1.90 0.82 1.94; F3 -1.96 0.66 1.94; F4 1.34 -1.63 1.70; F5 0.00 0.14 3.65; F6 -1.26 -1.73 1.78; N7 -0.08 2.09 1.04; H8 -0.07 2.56 1.96; Mo(s) 1.54 -2.05 -0.37; Mo(s) -1.52 1.01 -0.13; N(s) -0.05 -0.65 -0.26; Mo(s) -1.58 -2.13 -0.24; Mo(s) 1.47 1.09 -0.12; Mo(s) -1.35 3.81 -0.27"}}, "doubts": ["Some of these results are doubtful; see the notes after them."], "notes_on_the_results": {"doubts": ["Mo(NH)F5* has a moment in r²SCAN+rVV10 that differs from rev-vdW-DF2's by over 2 μB, so that energy may include the slab's own magnetism.", "MoF5* has a moment in r²SCAN+rVV10 that differs from rev-vdW-DF2's by over 2 μB, so that energy may include the slab's own magnetism."]}, "run_times": ["a search for a fragment's poses with the learned potential PET-MAD (116 atoms): 853 s on 16 vCPUs (AMD EPYC).", "a search for a step's saddles with the learned potential PET-MAD (116 atoms): 1,670 s on 16 vCPUs (Intel Xeon).", "rev-vdW-DF2 search for a saddle and its ends in our DFT code, with the learned potential PET-MAD choosing the steps, 2 runs (116 atoms): 570 to 889 s each on 16 vCPUs (AMD EPYC).", "rev-vdW-DF2 relaxation of a slab in our DFT code (108 atoms): 56 s on 16 vCPUs (AMD EPYC).", "rev-vdW-DF2 single point on a slab in our DFT code, with a search for lower electronic states, 3 runs (108 to 116 atoms): 31 to 1,487 s each on 16 vCPUs (AMD EPYC, Intel Xeon).", "r²SCAN+rVV10 single point on a slab in our DFT code, with a search for lower electronic states, 2 runs (108 to 116 atoms): 227 to 254 s each on 16 vCPUs (AMD EPYC).", "optB88-vdW single point on a slab in our DFT code, with a search for lower electronic states, 2 runs (108 to 116 atoms): 95 to 129 s each on 16 vCPUs (Intel Xeon).", "RPBE single point on a slab in our DFT code, with a search for lower electronic states, 2 runs (108 to 116 atoms): 122 to 138 s each on 16 vCPUs (Intel Xeon).", "searches for saddles and their ends with a learned potential, and not DFT (116 atoms): 21 s on one shared H100.", "rev-vdW-DF2 force constants of an adsorbate by finite differences in our DFT code, 2 runs (116 atoms): 547 to 863 s each on 16 vCPUs (AMD EPYC, Intel Xeon)."]}